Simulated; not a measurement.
{"formula": "Ca2Hf3O8", "space_group": "C2/m", "property": "surface energy and band edges", "of": {"face": "(1 0 0)", "termination": "Ca, with 4 O at 1.20 Å beneath it as cut"}, "method": {"name": "r²SCAN on a slab, with HSE06 for the band edges that are marked so", "program": "dft", "known_error": "In our tests on ten faces, ionisation energies were on average 0.4 eV off in HSE06 and 0.8 in r²SCAN, and up to 1.1 and 1.7 too low (MgO), and seven faces' affinities 0.3 and 0.4 eV off on average, and up to 0.9 and 1.2; the surface energy is untested."}, "notes": ["The cut breaks 17.3 Ca–O (2.47 to 2.48 Å) bonds per nm², for the two new faces together.", "The slab is bare and stoichiometric. A learned potential (PET-OMat) chose its cut and starting positions, from which r²SCAN relaxed it, with its middle held. A reconstruction may have been missed.", "The values leave out spin–orbit coupling.", "The remaining notes are on the crystal's structure and ground state.", "The gap in r²SCAN is typically 20 to 30% too narrow, by our tests."], "caution": "The crystal's structure or ground state is in some doubt; see the notes after the results.", "values": {"surface_energy_J_per_m2": 0.83, "ionisation_energy_eV": 4.48, "electron_affinity_eV": -0.24, "ionisation_energy_hse06_eV": 5.19, "electron_affinity_hse06_eV": -0.63, "tensile_surface_stress_averaged_over_directions_N_per_m": -1.4, "outer_atoms_move_out_from_slab_middle_A": {"Ca": -0.42}}, "structure": {"cell": {"a": 11.298, "b": 6.449, "c": 5.379, "beta": 110.98}, "sites": [["Ca", "4i", 0.2796, 0, 0.8479], ["Hf", "2a", 0, 0, 0], ["Hf", "4h", 0, 0.2639, 0.5], ["O", "4i", 0.1012, 0, 0.4127], ["O", "4i", 0.396, 0, 0.5654], ["O", "8j", 0.1099, 0.2192, 0.8969]], "relaxed_in": "r²SCAN", "starting_structure": "a calculated one, made by putting other elements into a structure from the Materials Project or the Crystallography Open Database and relaxing it with the learned potential PET-OMat", "slab": {"atoms": 39, "thickness_A": 15.8, "surface_cell": {"a": 5.38, "b": 6.45, "gamma": 90.0}}}, "ground_state": {"method": "r²SCAN", "program": "dft", "energy_above_hull_meV_per_atom": 62, "magnetic_order": "none"}, "notes_on_the_results": {"notes": ["The slab's lowest empty level lies 0.6 eV below the crystal's conduction band. It isn't counted as a state of the face, since it is bound by under 0.7 eV, if at all, and so probably spreads into the vacuum.", "The remaining notes are on the crystal's structure and ground state.", "Learned potentials relaxed some other structures of this formula and put them higher, and DFT didn't calculate them, so one may still be lower."]}, "run_times": {"this_property": ["The learned potential PET-OMat, first guess at the structure, which DFT may not use (13 atoms): 9 s on 4 vCPUs (AMD EPYC).", "The learned potential PET-OMat, screening and relaxations of candidate slabs, 3 runs (at most 128 atoms): from 73 s (1 face) to 6.1 min (15 faces) on 16 vCPUs (AMD EPYC), summing to 9.1 min.", "r²SCAN relaxation in a fixed cell, 2 runs (cell with vacuum, 5 steps): 25 s (26 atoms, 9 k-points) and 62 s (52 atoms, 6 k-points) on 4 vCPUs (Intel Xeon 6975P-C).", "r²SCAN single point, 3 runs: from 8 s (13 atoms, 72 k-points) to 46 s (26 atoms, 16 k-points, cell with vacuum) on 4 vCPUs, summing to 65 s.", "r²SCAN single point (52 atoms, 9 k-points, cell with vacuum): 21 s on 16 vCPUs (AMD EPYC).", "r²SCAN relaxation in a fixed cell, 4 runs (cell with vacuum): from 13 s (26 atoms, 9 k-points, 5 steps) to 41 s (78 atoms, 6 k-points, 5 steps) on 16 vCPUs (AMD EPYC), summing to 90 s.", "r²SCAN single point, 5 runs (cell with vacuum): from 14 s (26 atoms, 16 k-points) to 36 s (78 atoms, 9 k-points) on 16 vCPUs (AMD EPYC), summing to 1.8 min.", "r²SCAN single point, 3 runs: from 17 s (13 atoms, 80 k-points) to 28 s (26 atoms, 6 k-points, cell with vacuum) on 4 vCPUs (AMD EPYC), summing to 63 s.", "r²SCAN single point with band energies, 3 runs (cell with vacuum): from 42 s (39 atoms, 16 k-points, bands at 22 k-points) to 97 s (78 atoms, 9 k-points, bands at 20 k-points) on 16 vCPUs (AMD EPYC), summing to 3.2 min.", "r²SCAN single point with band energies, 2 runs (13 atoms, bands at 1 k-point): 7 s (30 k-points) and 7 s (48 k-points) on 4 vCPUs (AMD EPYC).", "HSE06 single point with band energies (13 atoms, 30 k-points, bands at 5 k-points): 12 s on 16 vCPUs (AMD EPYC).", "HSE06 single point, 3 runs (cell with vacuum): from 26 s (26 atoms, 6 k-points) to 97 s (52 atoms, 4 k-points) on 16 vCPUs (AMD EPYC), summing to 2.6 min.", "Together these used 5.3 vCPU-hours.", "These runs were for 3 cuts of its faces together."]}}